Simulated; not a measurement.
{"formula": "ScPtSb", "space_group": "F-43m", "property": "point defect", "of": {"defect": "Sc vacancy"}, "method": {"name": "r²SCAN supercell at one k-point, searched from several starting structures in PBEsol, corrected for its size, and set against HSE06's band edges", "program": "VASP 6.6.1, with our DFT code for the band edges and the permittivity, and pydefect 0.10.1 for the correction", "known_error": "This sort of defect wasn't checked systematically, but donors' levels deeper than 0.1 eV were 0.4 eV from measured ones on average, and anion vacancies' 0.6 eV; formation energies were 0.5 eV off for Schottky and Frenkel pairs, nearly all in halides, and a like calculation of neutral oxygen vacancies was 0.8 eV off."}, "notes": ["The remaining notes are on the crystal's structure and ground state.", "With spin–orbit coupling a gap in r²SCAN is usually too narrow, so it needn't be nearer the real one than the gap without."], "caution": "Some of these results are doubtful; see the notes after them.", "values": {"host_band_gap_eV": 0.94, "stable_charges": [-1, -3], "further_charges_may_be_stable": true, "transition_levels": [{"charges": "-1/-3", "above_valence_band_eV": null, "below_conduction_band_eV": null}], "formation_energy_with_fermi_level_at_valence_band_top_eV": {"-1": null, "-2": 1.57, "-3": 1.63}, "formation_energy_with_fermi_level_in_mid_gap_eV": 0.22, "growth_for_these_energies": {"favours_the_defect": "most", "chemical_potentials_from_elements_at_0_K_eV": {"Sc": -2.85}, "in_equilibrium_with": ["solid PtSb₂ from the Materials Project", "solid ScPt₃ from the Materials Project"]}, "opposite_growth": {"chemical_potentials_from_elements_at_0_K_eV": {"Sc": -0.96}, "in_equilibrium_with": ["solid ScSb from the Materials Project", "solid ScPt from OQMD"], "adds_to_formation_energy_eV": 1.89}}, "structure": {"cell": {"a": 6.352}, "sites": [["Sc", "4a", 0, 0, 0], ["Pt", "4c", 0.25, 0.25, 0.25], ["Sb", "4b", 0.5, 0.5, 0.5]], "relaxed_in": "r²SCAN", "starting_structure": "a calculated one from the Materials Project"}, "ground_state": {"method": "r²SCAN", "program": "our DFT code", "energy_above_hull_meV_per_atom": 0, "magnetic_order": "none"}, "notes_on_the_results": {"notes": ["Charges from +3 to −3 were calculated, in a supercell of 48 atoms whose images lie 11.0 Å apart. There, at one mean-value k-point, away from Γ, VASP relaxed 17 defect structures with PBEsol, and then, with r²SCAN, the best at each charge that the defect held. A relaxation stops, often at its first step in the second functional, once it is predicted to gain under 4 meV more in the first or 8 meV in the second, and that gain is counted. One that runs out of steps may have up to 50 meV left. The size correction (after Kumagai and Oba) uses a static permittivity of 18.7.", "Aligned by the mean electrostatic potential, HSE06's valence-band top lies 0.06 eV below r²SCAN's, and its conduction-band bottom 0.12 eV above r²SCAN's, whose gap is 0.76 eV with the supercell's settings. These values leave out spin–orbit coupling, which narrows the ground state's gap by 0.16 eV. Unless it is said below, a deep level stays put while those edges move, so its depth changes by that edge's shift.", "The level (−1/−3) isn't given: a further hole may well be held like the one before it, but this method can't show how deeply. It isn't known whether the defect can turn positive.", "At a charge of −2, with one unpaired electron, its 4 nearest Pt (at first 2.75 Å away) move about 0.1 Å outwards, and its 6 nearest Sb (at first 3.18 Å away) move about 0.1 Å inwards. At a charge of −3, its 4 nearest Pt (at first 2.75 Å away) move about 0.15 Å outwards, and its 6 nearest Sb (at first 3.18 Å away) move about 0.1 Å inwards.", "These further numbers aren't settled. By r²SCAN's own states, at +3, +2, +1, 0, −1, −2 and −3, (0/−1) lies 0.23 eV inside the valence band, and (−1/−2) lies 0.05 eV inside the valence band. A carrier in a wide orbital is counted from its band edge there, and moves with it from r²SCAN to HSE06. The energy of so spread a hole depends on the cell. At its one k-point, the perfect crystal's highest filled level lies 0.48 eV below the valence-band top.", "Whether a charge more positive than −1 is stable isn't known, since that turns on an energy that this method can't give.", "These numbers aren't settled, and are only for information. With the Fermi level at the valence-band top, the formation energy came out at 3.91 eV at a charge of +3, 2.95 eV at +2, 2.21 eV at +1, 1.46 eV or less at 0 and 1.48 eV or less at −1. A bound isn't a run's energy, but that of the next charge with a weakly bound carrier added.", "With the Fermi level less than 0.40 eV below the conduction-band bottom its energy is below zero, so it would form until it had pushed the Fermi level back.", "The remaining notes are on the crystal's structure and ground state.", "Without spin–orbit coupling, a narrow gap in r²SCAN of a compound of Sb, Te, Hg or Tl can be too wide as well as too narrow."]}, "run_times": {"this_property": ["Our DFT code, r²SCAN single point (3 atoms, 5×5×5 k-mesh): 4 s on 4 vCPUs (Intel Xeon).", "Our DFT code, HSE06 single point (3 atoms, 6×6×6 k-mesh): 6 s on 16 vCPUs (AMD EPYC).", "Our DFT code, r²SCAN single point with band energies (3 atoms, 7×7×7 k-mesh, bands at 4 k-points): 6 s on 4 vCPUs (AMD EPYC).", "Our DFT code, r²SCAN DFPT Γ-point phonons, permittivity and Born charges with their ground state (3 atoms, 7×7×7 k-mesh, further k-points of its own for the field's response): 21 s on 4 vCPUs (Intel Xeon).", "pydefect, finite-size charge corrections, 20 runs: 1 to 2 s each on 4 vCPUs (AMD EPYC), summing to 30 s.", "Its runs, timed or not, include those on the perfect crystal, and any on an element, but not those behind its hull of competing phases."]}}